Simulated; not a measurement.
{"formula": "La12Ni6Al", "space_group": "Im-3", "property": "Bader charges", "method": {"name": "r²SCAN, with Bader's analysis of the density", "program": "our DFT code", "known_error": "In our tests on over 100 crystals, our DFT code's and VASP's mean charges of an element differed by 0.01 e in the median, and by about 0.3 e at most, in perchlorates, where our DFT code's match a calculation with all the electrons."}, "notes": ["A Bader charge is not an oxidation state: in a salt it's usually smaller, and in an alloy it also counts how the atoms share the space.", "Our own script averages the atoms' charges, and gives any maximum of the density on a bond between two like atoms of a non-metal or metalloid to those atoms.", "Electrons between the atoms, as in an electride, count as an atom's unless the density has a maximum there."], "values": {"mean_charges_e": {"La": 0.87, "Ni": -1.36, "Al": -1.77}, "mean_basin_volumes_Å3": {"La": 28.6, "Ni": 22.7, "Al": 42.5}, "electrons_outside_the_atoms_per_formula_unit": 0.49}, "structure": {"cell": {"a": 10.18}, "sites": [["La", "24g", 0, 0.1808, 0.31], ["Ni", "12e", 0.126, 0, 0.5], ["Al", "2a", 0, 0, 0]], "relaxed_in": "r²SCAN", "starting_structure": "a calculated one from the Alexandria database"}, "ground_state": {"method": "r²SCAN", "program": "our DFT code", "energy_above_hull_meV_per_atom": 5, "magnetic_order": "none"}, "notes_on_the_results": {"notes": ["The density has maxima away from the nuclei, whose 0.49 electrons per formula unit belong to no atom."]}, "run_times": {"this_property": ["Our DFT code, r²SCAN single point with Bader charges (19 atoms, 6×6×6 k-mesh): 24 s on 16 vCPUs (AMD EPYC)."]}}